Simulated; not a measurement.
{"subject": "Segregation of Mg to the coincidence interface of Cu(111) with N-terminated TiN(111)", "series": ["Guests at the coincidence interface of Cu(111) with N-terminated TiN(111), in which the guest changes", "Mg at the interfaces of Cu (fcc), in which the other material or the faces that meet changes"], "method": "Plane-wave PAW r²SCAN, at a cutoff of 510 eV, with no spin–orbit coupling, zero-point energy or entropy. The periodic cell has 147 sites and one guest for every 0.66 nm² of the interface, 8.8 Å from its images. Its size is fixed, and its second interface, whose atoms are held, is 14.0 Å away across the Cu. The learned potential PET-MAD proposed forms at the interface from 19 starts. r²SCAN relaxed 4 of those forms, mostly the likeliest to be lowest. The perfect crystal, in a cell of 108 sites, was searched likewise. The starts had the guest both on sites and in holes, and an atom that it replaces goes to the perfect crystal. A guest beside a vacancy wasn't tried, and a large one may lie lower there. Nor was it tried on the sites of the TiN or inside that, where it may lie lower. Relaxations ran to 0.015 eV/Å, looser than the program's default, on 6 k-points with a Gaussian smearing of 0.25 eV. Each energy is a single point on 36 k-points, at a smearing of 0.15 eV, with a search for lower electronic states, extrapolated to no smearing. In those the program solves a few k-points and interpolates to the rest, which isn't its default, and the search's trials take a coarser mesh. The other cells' meshes are about as dense. The other methods are such single points on r²SCAN's lowest structures, scaled to their own volume of Cu: PBEsol (480 eV, lengths × 0.9964) and RPBE (480 eV, lengths × 1.0269). Neighbours are an element's atoms up to 1.25 times as far as its nearest. A segregation energy is a form's energy less that of the guest's lowest form in the perfect crystal, so a negative one means that the interface binds it. Whether the guest would dissolve or precipitate isn't tested.", "known_errors": "In our tests on 6 cases at interfaces, twice the area moved the lowest segregation energy by 0.04 eV on average (8% of the mean size, and at most 0.11 eV), and the change in the work of separation by 0.07 eV on average (8% of the mean size, and at most 0.18 eV). Harder searches on other potentials found a form over 0.05 eV lower, in the bulk or at the interface, in none of 20 random cases, and on the faces in 4 of 20. None of those tests had a compound wire or SiO2. ", "lab_check": "Too few measurements could be compared to pass or fail our segregation energies at interfaces. Against the only one, a loosely measured enthalpy at Al's interface with Al₂O₃, r²SCAN bound the guest too weakly, by 57% of the measured size.", "clean_interface": {"method": "r²SCAN", "surface_cells_of_wire_and_partner": [4, 3], "angle_between_their_shortest_lattice_vectors_deg": 30.0, "wire_strain_percent": 0, "partner_principal_strains_percent": [-2.4, -2.4], "wire_thickness_A": 14.0, "partner_thickness_A": 8.9, "wire_atoms_in_a_full_layer": 12, "wire_atoms_added_at_the_interface": 0, "wires_outer_layers": [{"atoms": 12, "spacing_from_the_partners_first_layer_A": 1.69}], "pairs_across_the_interface": {"Cu-N": {"shortest_A": 1.9, "within_2.44_A": {"pairs_per_nm2": 31.6, "mean_A": 2.13}}, "Cu-Ti": {"shortest_A": 2.81, "within_3.5_A": {"pairs_per_nm2": 27.1, "mean_A": 3.06}}}, "work_of_separation_J_m2": 2.07, "work_of_parting_one_layer_within_the_wire_J_m2": 3.47, "found_by": "learned potentials' searches over translations and the number of the wire's atoms, with the lowest forms relaxed in r²SCAN. The orientation and termination were chosen, and the interface was kept sharp."}, "doubts": ["Some of these results are doubtful; see the notes after them."], "in_the_perfect_crystal": [{"form": "in place of Cu", "r²SCAN": {"site_without_the_guest": {"neighbours": "12 Cu at a mean 2.53 Å", "Voronoi_volume_A3": 11.4}, "guest_to_neighbours_A": {"Cu": [2.58, 2.58, 2.58, 2.58, 2.58, 2.58, 2.58, 2.58, 2.58, 2.58, 2.58, 2.58]}, "guest_Voronoi_volume_A3": 12.2, "largest_move_of_the_host_A": 0.06, "guest_Bader_charge_e": 1.59}}], "at_the_interface": [{"form": "in place of Cu, 0.5 Å from the plane", "such_places_per_nm2": 13.55, "r²SCAN": {"site_without_the_guest": {"neighbours": "2 N at a mean 2.17 Å, 9 Cu at a mean 2.53 Å and 3 Ti at a mean 3.28 Å", "Voronoi_volume_A3": 10.9}, "guest_off_that_site_A": 0.61, "guest_to_neighbours_A": {"N": [2.08, 2.09, 2.36], "Cu": [2.5, 2.59, 2.59, 2.6, 2.62, 2.74, 2.75, 2.79, 2.88], "Ti": [2.87, 3.05, 3.06]}, "guest_Voronoi_volume_A3": 11.2, "largest_move_of_the_host_A": 0.51, "guest_Bader_charge_e": 1.66, "segregation_energy_eV": -1.1}}, {"form": "in place of Cu, 1.0 Å from the plane (the tightest site)", "such_places_per_nm2": 4.52, "r²SCAN": {"site_without_the_guest": {"neighbours": "1 N at a mean 1.90 Å and 9 Cu at a mean 2.50 Å", "Voronoi_volume_A3": 10.6}, "guest_to_neighbours_A": {"N": [1.95], "Cu": [2.51, 2.51, 2.52, 2.56, 2.56, 2.56, 2.6, 2.6, 2.6]}, "guest_Voronoi_volume_A3": 11.4, "largest_move_of_the_host_A": 0.08, "guest_Bader_charge_e": 1.6, "segregation_energy_eV": -0.12}}, {"form": "in place of Cu, 2.9 Å from the plane (the roomiest site)", "such_places_per_nm2": 4.52, "r²SCAN": {"site_without_the_guest": {"neighbours": "12 Cu at a mean 2.53 Å", "Voronoi_volume_A3": 11.5}, "guest_to_neighbours_A": {"Cu": [2.57, 2.57, 2.57, 2.58, 2.58, 2.58, 2.58, 2.58, 2.58, 2.6, 2.6, 2.6]}, "guest_Voronoi_volume_A3": 12.2, "largest_move_of_the_host_A": 0.06, "guest_Bader_charge_e": 1.59, "segregation_energy_eV": -0.04}}, {"form": "in place of Cu, 2.9 Å from the plane", "such_places_per_nm2": 13.55, "r²SCAN": {"site_without_the_guest": {"neighbours": "12 Cu at a mean 2.52 Å", "Voronoi_volume_A3": 11.4}, "guest_to_neighbours_A": {"Cu": [2.51, 2.55, 2.55, 2.57, 2.57, 2.58, 2.58, 2.58, 2.59, 2.59, 2.61, 2.62]}, "guest_Voronoi_volume_A3": 12.1, "largest_move_of_the_host_A": 0.07, "guest_Bader_charge_e": 1.59, "segregation_energy_eV": 0.0}}], "lowest_form": {"segregation_energy_eV": {"r²SCAN": -1.1, "PBEsol": -1.02, "RPBE": -1.15}, "agreement": "The methods agree on the sign. In r²SCAN, PBEsol and RPBE the interface binds the guest. They span 0.13 eV, or 11% of the largest."}, "cohesion": {"method": "The cell is parted between its two materials by 13 Å of vacuum, with a dipole correction, and relaxed. The change in the work of separation is the guest's energy on the faces less that in its lowest form at the interface (Rice and Wang's measure), so a positive one strengthens it and a negative one embrittles it. This is ideal brittle parting, with no plasticity, and it matters only as far as the guest gathers there. r²SCAN relaxed 4 of the potential's forms on the faces. The two materials stay joined at the cell's second interface.", "lab_check": "This sort missed its lab check, of the sign of a guest's effect on adhesion. With the guest in the lowest form that counted on either face, r²SCAN (in some cases r²SCAN+rVV10) had the right sign in 12 of 13 cases where it lowers a measured adhesion, and in 6 of 11 where it raises one (3 of 11 before we found values on oxides' faces unsound, and stopped counting them). With the guest kept on the wire's face those were 9 of 13 and 9 of 11. Most of the measurements are loose, and a bare face can be far more reactive than a real one.", "with_the_guest_on_the_face_of_the_wire": {"form": "in place of Cu, 0.6 Å beyond the outermost plane of the face of Cu", "r²SCAN": {"site_without_the_guest": {"neighbours": "9 Cu at a mean 2.52 Å"}, "guest_off_that_site_A": 0.55, "guest_to_neighbours_A": {"Cu": [2.63, 2.63, 2.63, 2.63, 2.63, 2.63, 2.93, 2.93, 2.93]}, "largest_move_of_the_host_A": 0.05, "guest_Bader_charge_e": 1.49, "change_in_work_function_eV": -0.24, "segregation_energy_eV": -0.59}, "change_in_work_of_separation_eV_per_guest": {"r²SCAN": 0.51, "PBEsol": 0.39, "RPBE": 0.8}, "at_this_coverage": {"r²SCAN": {"J_m2": 0.12, "percent_of_the_clean_work": 5.9}}, "agreement": "The methods agree on the sign. In r²SCAN, PBEsol and RPBE it raises the work of this parting, which isn't the easiest. They span 0.41 eV, or 51% of the largest."}, "with_the_guest_on_the_face_of_the_other_material": {"form": "added, 1.2 Å beyond the outermost plane of the face of TiN", "r²SCAN": {"guest_to_neighbours_A": {"N": [2.03, 2.03, 2.03], "Ti": [2.79, 2.79, 2.79]}, "largest_move_of_the_host_A": 0.14, "guest_Bader_charge_e": 1.73, "change_in_work_function_eV": -3.32, "segregation_energy_eV": -2.76}, "change_in_work_of_separation_eV_per_guest": {"r²SCAN": -1.66, "RPBE": -0.71}, "at_this_coverage": {"r²SCAN": {"J_m2": -0.4, "percent_of_the_clean_work": -19.3}}}}, "structure": {"about": "The lowest form at the interface, relaxed in r²SCAN, in Å, from the guest outwards. The interface is normal to z.", "cell": [[7.585, 4.379, 0.0], [-7.585, 4.379, 0.0], [0.0, 0.0, 22.909]], "atoms": "Mg 0.00 0.00 0.00; N 0.58 -1.45 1.37; N 0.58 1.47 1.37; N -1.91 0.01 1.38; Cu -2.46 0.00 -0.47; Cu 1.34 -2.19 -0.35; Cu 1.35 2.19 -0.36; Cu -1.22 2.26 -0.39; Cu -1.24 -2.28 -0.40; Cu -1.09 0.75 -2.40; Cu 2.71 0.00 -0.43; Cu 0.15 -1.46 -2.37; Ti 1.43 0.02 2.49; Cu 1.44 0.73 -2.39; Ti -1.12 -1.46 2.43; Ti -1.12 1.49 2.43; N 3.07 0.01 1.44; Cu -2.36 -1.46 -2.43; N -0.29 0.02 3.74; N -1.97 -2.90 1.36; N -1.97 2.93 1.36; Cu 0.17 2.91 -2.42; Cu 2.68 -1.45 -2.42; Ti 1.41 -2.90 2.42; Ti 1.40 2.93 2.41; Cu -3.72 -2.19 -0.36; Cu -3.73 2.17 -0.38; Ti -3.63 0.02 2.37; Cu -3.63 0.74 -2.43; Cu -2.39 2.93 -2.40; Cu -1.08 -3.67 -2.42; N 2.24 -1.45 3.74; N 2.24 1.48 3.74; Cu -1.02 -0.72 -4.46; Cu 0.25 1.46 -4.46; Cu 4.00 0.74 -2.39; N -0.29 -2.91 3.73; Cu 1.49 -0.72 -4.46; N -0.29 2.94 3.73; Ti 3.93 -1.45 2.39; Ti 3.93 1.48 2.40; N -2.82 -1.44 3.72; N -2.82 1.47 3.72; N -4.49 -1.45 1.35; N -4.50 1.48 1.35; Cu -4.93 -0.01 -0.22; Cu 5.19 -0.02 -0.23; Ti 0.54 -1.44 4.97; Ti 0.54 1.47 4.97; Cu -2.29 1.47 -4.47; Cu 0.25 -2.91 -4.46; Ti -1.98 0.02 4.96; Cu 2.78 1.47 -4.45; Cu -4.90 -1.44 -2.37; Cu -3.56 -0.72 -4.47; Cu -2.28 -2.92 -4.47; Ti 3.08 0.02 4.97; Cu -1.03 3.65 -4.47; N 4.77 0.02 3.73; Cu 4.03 -0.72 -4.46; Ti -1.98 -2.91 4.96; Ti -1.99 2.94 4.96; N 1.38 0.02 6.19; N -1.15 -1.44 6.19; N -1.15 1.48 6.19; N -5.34 0.02 3.72; Cu 0.31 0.01 -6.52; Cu -6.12 0.74 -2.38; Cu -4.82 1.47 -4.47; Ti -4.51 -1.45 4.95; Ti -4.51 1.48 4.95; Ti 6.46 0.02 2.38; Cu -2.22 0.01 -6.52; Cu -0.95 -2.18 -6.52; Cu -0.95 2.20 -6.52; N 1.38 -2.90 6.18; N 1.38 2.94 6.18; Cu 1.57 -2.18 -6.52; Cu 1.57 2.20 -6.51; Cu 2.83 0.01 -6.52; N -7.02 0.02 1.44; N -3.68 0.02 6.18; Cu -7.42 0.00 -0.43; N 3.91 -1.44 6.19; N 3.91 1.48 6.19; Ti -0.32 0.02 7.51; Cu -6.08 -0.72 -4.45; Cu -3.48 -2.18 -6.52; Cu -3.49 2.20 -6.52; Ti 2.20 -1.45 7.51; Ti 2.20 1.48 7.51; Ti -0.33 -2.90 7.51; Ti -0.33 2.93 7.51; Cu -4.75 0.01 -6.52; Ti -2.86 -1.45 7.51; Ti -2.86 1.48 7.51; Cu 5.37 0.01 -6.52; Ti -7.05 0.02 4.96; Cu -0.88 0.74 -8.58; N -2.01 0.02 8.45; Cu 0.38 -1.45 -8.56; N 0.52 1.48 8.58; N 0.52 -1.44 8.59; Cu 1.64 0.75 -8.58; Ti 4.74 0.02 7.51; N 6.43 0.02 6.18; Cu -2.15 -1.45 -8.58; N 3.04 0.02 8.45; Cu 0.38 2.93 -8.58; Cu 2.90 -1.45 -8.58; Ti -5.38 0.02 7.51; Cu -3.42 0.75 -8.58; N -2.01 -2.90 8.58; N -2.01 2.94 8.59; Cu -2.15 2.93 -8.56; Cu -0.89 -3.63 -8.58; Cu 4.17 0.74 -8.58; Cu -7.28 0.01 -6.52; N -4.54 1.48 8.58; N -4.54 -1.44 8.59; Cu -4.68 -1.45 -8.56; Cu 0.49 0.02 10.20; Cu -0.74 -2.19 10.20; Cu -5.94 0.75 -8.57; Cu -0.73 2.23 10.20; Cu -2.01 0.02 10.34; Cu 1.79 -2.15 10.20; Cu 1.79 2.19 10.20; Cu -0.81 -0.73 -10.62; Cu 0.45 1.47 -10.67; Cu 3.04 0.02 10.34; Cu 1.70 -0.71 -10.63; Cu -3.26 -2.15 10.20; Cu -2.08 1.49 -10.62; Cu -3.27 2.19 10.20; N -7.07 0.02 8.45; Cu 0.45 -2.89 -10.62; Cu 2.98 1.49 -10.62; Cu -4.56 0.02 10.20; Cu -3.36 -0.72 -10.63; Cu -2.08 -2.90 -10.67; Cu -0.83 3.67 -10.63; Cu 4.25 -0.73 -10.62; Cu 5.55 0.02 10.20; Cu -4.61 1.47 -10.67; Cu -5.87 -0.73 -10.62; Cu -7.07 0.02 10.34"}, "notes_on_the_results": {"doubts": ["In its lowest form at the interface the two sides have sheared by 0.4 Å, which one atom couldn't do to a wide interface, so its energy depends on the cell's coverage."]}, "run_times": ["relaxations with the learned potential PET-MAD, which propose the guest's sites, 3 runs (108 to 147 atoms): 112 to 507 s each on 16 vCPUs (AMD EPYC, Intel Xeon).", "r²SCAN relaxation, 10 runs (108 to 147 atoms): 95 to 827 s each on 8 vCPUs (AMD EPYC, Intel Xeon).", "r²SCAN single point, with a search for lower electronic states, in the DFT code, 5 runs (108 to 147 atoms): 36 to 53 s each on one H200.", "r²SCAN single point, with a search for lower electronic states, in the DFT code, 4 runs (108 to 148 atoms): 745 to 1,859 s each on 16 vCPUs (AMD EPYC, Intel Xeon).", "PBEsol stresses of the perfect crystal, for its lattice, in the DFT code (1 atoms): 4 s on 16 vCPUs (AMD EPYC).", "PBEsol single point, with a search for lower electronic states, in the DFT code, 2 runs (108 to 147 atoms): 350 to 637 s each on 16 vCPUs (Intel Xeon, Intel Xeon 6975P-C).", "PBEsol single point, with a search for lower electronic states, in the DFT code, 2 runs (108 to 147 atoms): 22 to 31 s each on one H200.", "RPBE stresses of the perfect crystal, for its lattice, in the DFT code (1 atoms): 5 s on 16 vCPUs (AMD EPYC).", "RPBE single point, with a search for lower electronic states, in the DFT code, 2 runs (108 to 147 atoms): 466 to 1,189 s each on 16 vCPUs (Intel Xeon).", "RPBE single point, with a search for lower electronic states, in the DFT code, 4 runs (108 to 148 atoms): 30 to 38 s each on one H100.", "r²SCAN single point, with a search for lower electronic states, in the DFT code, 2 runs (147 atoms): 46 to 67 s each on one H100.", "RPBE single point, with a search for lower electronic states, in the DFT code, 2 runs (147 atoms): 29 to 37 s each on one H200.", "r²SCAN relaxation (147 atoms): 27 s on one H100.", "r²SCAN relaxation, 5 runs (147 to 148 atoms): 398 to 1,338 s each on 16 vCPUs (AMD EPYC, Intel Xeon).", "PBEsol single point, with a search for lower electronic states, in the DFT code, 4 runs (147 to 148 atoms): 35 to 39 s each on one H100."]}